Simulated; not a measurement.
{"formula": "CaPtO3", "space_group": "Pnma", "property": "spin–orbit splittings at the band edges", "method": {"name": "r²SCAN with spin–orbit coupling", "program": "dft", "known_error": "In our tests on 11 semiconductors with no atom heavier than tellurium, r²SCAN's split-off energies were typically 5% under the measured ones (in Carrier and Wei, arXiv:cond-mat/0403409), while its gaps are usually too narrow, and its spin splittings have had only one test against measurement (Sakano et al., arXiv:1205.3005)."}, "notes": ["The bands, and so the gap, were made self-consistent with spin–orbit coupling, with no atom moved.", "The crystal has an inversion, which with time reversal keeps every level twofold, so no band's spins are split."], "caution": "The crystal's structure or ground state is in some doubt; see the notes after the results.", "values": {"r²SCAN_gap_without_the_coupling_eV": 1.03, "r²SCAN_gap_with_the_coupling_eV": 0.96, "valence_top_at": "Γ", "conduction_bottom_at": "Γ", "valence_spin_splitting_meV": 0, "valence_spin_splitting_coefficient_α_eV_Å": 0, "conduction_spin_splitting_meV": 0, "conduction_spin_splitting_coefficient_α_eV_Å": 0}, "structure": {"cell": {"a": 5.652, "b": 7.673, "c": 5.333}, "sites": [["Ca", "4c", 0.0703, 0.25, 0.4775], ["Pt", "4a", 0, 0, 0], ["O", "4c", 0.4575, 0.25, 0.6153], ["O", "8d", 0.1957, 0.5566, 0.6876]], "relaxed_in": "r²SCAN", "starting_structure": "a calculated one from the Open Quantum Materials Database"}, "ground_state": {"method": "r²SCAN", "program": "dft", "energy_above_hull_meV_per_atom": 52, "magnetic_order": "none"}, "notes_on_the_results": {"notes": ["Without the coupling, the conduction edge at Γ has three levels within 270 meV. With it, the second pair of levels there lies 48 meV higher than the first, and the third 302 meV higher. The closest fit to one threefold level has a split-off energy of 92 meV. That doesn't count as a value, since the fit misses one of the levels by 20 meV.", "Without the coupling, the valence edge isn't a threefold level that lies clear of the other bands, so it gets no split-off energy.", "The remaining notes are on the crystal's structure and ground state.", "The crystal lies 52 meV per atom above another structure of this formula, a measured one (COD 9010961) in space group Cmcm.", "In our tests on compounds of Rh, Ir, Pd, Pt or Au with oxygen or a halogen, so narrow a gap in r²SCAN was typically 45 to 65% narrower than HSE06's, which may itself be too wide."]}, "run_times": {"this_property": ["r²SCAN+SOC single point with band energies (20 atoms, 36 k-points, with a search for the band edges over many further k-points): 23 s on 16 vCPUs (Intel Xeon)."]}}